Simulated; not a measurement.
{"formula": "Cs3KCd2F9", "space_group": "P-3m1", "property": "magnetic ground state among collinear orders", "method": {"name": "r²SCAN", "program": "dft", "known_error": "On oxides and halides that come out as metals without a U in our tests, it told rightly whether a magnet has a net moment or is an antiferromagnet in 25 of 44, and gave moments to 32 of 38 that have no magnetic order. Its competing phases and elements may have used any of our builds. Put on one zero, their energies agreed within 0.13 meV per atom in nine of ten, but about one magnetic run in fifty ended in another state."}, "notes": ["The moments are spins alone, and a site's is that within a sphere whose radius is about 0.4 of its atom's shortest bond.", "A label such as F1 counts that element's sites, in the structure's order.", "Without a U, r²SCAN can turn an insulating oxide or halide with moments into a metal.", "r²SCAN can give a metal moments that are too large, or that the real one lacks, and can choose the wrong order."], "caution": "Some of these results are doubtful; see the notes after them.", "structure": {"cell": {"a": 6.453, "c": 7.984}, "sites": [["Cs", "1a", 0, 0, 0], ["Cs", "2d", "1/3", "2/3", 0.3462], ["K", "1b", 0, 0, 0.5], ["Cd", "2d", "1/3", "2/3", 0.8486], ["F", "3e", 0.5, 0, 0], ["F", "6i", 0.1777, 0.8223, 0.6926]], "relaxed_in": "r²SCAN", "starting_structure": "a calculated one from the Alexandria database"}, "values": {"magnetic_order": "ferromagnetic", "kind_of_order_is_decided_in_this_method": false, "net_moment_μB_per_formula_unit": 1.0, "magnetisation_T": 0.04, "site_moments_μB": {"Cd": 0.11, "F1": 0.1, "F2": 0.09}, "spin_polarisation_at_fermi_level_percent": -100, "whole_band_gap_of_the_insulating_spin_eV": 5.54, "list_of_orders": [{"order": "parallel spins", "energy_meV_per_magnetic_atom": 0}, {"order": "no moments", "energy_meV_per_magnetic_atom": 37}]}, "ground_state": {"method": "r²SCAN", "program": "dft", "energy_above_hull_meV_per_atom": 2}, "notes_on_the_results": {"notes": ["By their coarse meshes of k-points, the list's energies can be several meV off.", "The polarisation is averaged over about 0.1 eV, and is negative since it favours the minority spin.", "The magnetic order is undecided, since a rougher run with opposed spins, which are slight within the atomic spheres, ended near or below parallel spins and wasn't followed up. The values are for the lowest of the other states. The pairs that F bridges at over 140° are Cd–F–Cd at 4.44 Å (180°).", "No state is clearly lower than this one, of those found from seven collinear starts. The list's distances and energies, per Cd, are from rougher runs with fewer k-points, on the structure relaxed from parallel spins. With the full k-points, and relaxed only where that promised a gain, the best other state lies 40 meV per Cd higher. One rougher run, whose opposed spins are slight within the atomic spheres, ended 0.7 meV per Cd above parallel spins, and isn't counted among the other states. So parallel spins may lead by less or not at all.", "The ground state's Fermi level lies about 0.2 eV below a gap of about 5.1 eV, with 1 hole between them for every 15 atoms. It is a half-metal, with its gap in the majority spin."]}}